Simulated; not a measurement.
{"formula": "Ba2BiSbS5", "space_group": "Cmc2_1", "property": "orbital make-up of the electronic states", "method": {"name": "r²SCAN+rVV10, with Löwdin's projections of the states", "program": "our DFT code", "known_error": "In our tests on 61 crystals, our DFT code and VASP agreed within 0.05 eV on a centre and 1 point on a share nine times in ten, but another choice of orbitals often changes a share by 10 to 60% of itself, and typically moves a centre by 0.1 eV, or by 0.3 for an early metal's d and 0.7 for a metal's p."}, "notes": ["Our DFT code projects the states on free atoms' orbitals, made orthogonal by Löwdin's method, and our own script averages over energy, so counts and shares are approximate.", "A shell's centre is the mean energy of the middle 80% of its filled states, over all its element's atoms, and its marks are the means around their 10% and 90% points. Its count includes its share of the bonds, so a formally empty shell has one too.", "Energies are from the valence-band top, and states are counted down to −17 eV. A shell may have gaps between its marks, so its centre is a mean and needn't be a level. Weight in a distant band can pull a mark far out, and the centre too.", "The shares of the highest filled and the lowest empty state are means over any states that are degenerate with them. Those within 0.3 eV can differ, since a flatter band nearby can outweigh that state.", "The rest of the states lies in shells that aren't named, such as most elements' outer s, or in no orbital, as between the atoms. Most metals' empty p shells aren't projected on, so their neighbours' counts and shares take in part of that weight.", "The empty d shell of Ba is projected on for the shares, and not for the counts.", "The d shell of Ba is wide enough to take in part of the neighbours' states, so its weight in the filled states can be too high.", "These states are calculated without spin–orbit coupling, which would split Ba 5p, Bi 6p and Sb 5p, and could mix or swap the make-up of the band edges.", "The remaining notes are on the crystal's structure and ground state.", "Without spin–orbit coupling, the gap in r²SCAN+rVV10 of a compound of Pb, Bi or Po can be far wider than the real one, as it is in PbTe and Bi₂Te₃.", "With spin–orbit coupling a gap in r²SCAN+rVV10 is usually too narrow, so it needn't be nearer the real one than the gap without."], "structure": {"cell": {"a": 4.315, "b": 18.139, "c": 12.828}, "sites": [["Ba", "4a", 0, 0.1047, 0], ["Ba", "4a", 0, 0.1341, 0.3746], ["Bi", "4a", 0, 0.2177, 0.6565], ["Sb", "4a", 0, 0.4589, 0.226], ["S", "4a", 0, 0.0631, 0.6121], ["S", "4a", 0, 0.2763, 0.0161], ["S", "4a", 0, 0.329, 0.3052], ["S", "4a", 0, 0.3643, 0.6854], ["S", "4a", 0, 0.4931, 0.9147]], "relaxed_in": "r²SCAN+rVV10", "starting_structure": "a calculated one from the Alexandria database"}, "values": {"filled_shells": {"Ba 5p": {"electrons_per_atom": 6.0, "centre_eV": -13.32, "lower_mark_eV": -14.1, "upper_mark_eV": -12.4}, "Bi 6s": {"electrons_per_atom": 2.0, "centre_eV": -11.07, "lower_mark_eV": -14.5, "upper_mark_eV": -4.2}, "Bi 6p": {"electrons_per_atom": 2.2, "centre_eV": null, "lower_mark_eV": null, "upper_mark_eV": -3.2}, "Sb 5s": {"electrons_per_atom": 1.9, "centre_eV": -8.81, "lower_mark_eV": -14.2, "upper_mark_eV": -0.9}, "Sb 5p": {"electrons_per_atom": 2.4, "centre_eV": null, "lower_mark_eV": null, "upper_mark_eV": -2.5}, "S 3p": {"electrons_per_atom": 5.0, "centre_eV": -3.06, "lower_mark_eV": -5.5, "upper_mark_eV": -1.7}}, "shares_within_0.3_eV_of_the_valence_band_top_percent": {"S 3p": 70, "Sb 5s": 15, "Sb 5p": 6, "Bi 6p": 2, "Ba 5d": 2, "Bi 6s": 1, "the rest": 4}, "shares_within_0.3_eV_of_the_conduction_band_bottom_percent": {"Bi 6p": 47, "S 3p": 18, "Ba 5d": 12, "Sb 5p": 8, "Sb 5s": 1, "the rest": 15}, "shares_of_the_highest_filled_state_percent": {"S 3p": 71, "Sb 5s": 14, "Sb 5p": 7, "Bi 6p": 3, "Ba 5d": 1, "Bi 6s": 1, "the rest": 4}, "shares_of_the_lowest_empty_state_percent": {"Bi 6p": 46, "Ba 5d": 13, "S 3p": 13, "Sb 5p": 11, "Sb 5s": 2, "the rest": 15}}, "ground_state": {"method": "r²SCAN+rVV10", "program": "our DFT code", "energy_above_hull_meV_per_atom": 75, "magnetic_order": "none"}, "notes_on_the_results": {"notes": ["Part of Bi 6p lies far down, among the s bands, which pull its lower mark down to −13.1 eV, and can pull its centre too, which comes out at −5.26 eV, so neither is given as a value.", "Part of Sb 5p lies far down, among the s bands, which pull its lower mark down to −13.2 eV, and can pull its centre too, which comes out at −5.36 eV, so neither is given as a value.", "The highest energy at which Ba 5p holds most of the states is −12.94 eV, with no empty range between that and the next filled states."]}, "run_times": {"this_property": ["Our DFT code, r²SCAN+rVV10 single point with density of states, 2 runs (18 atoms, 147 k-points, 845-point k-mesh for the density of states): 2.3 to 2.4 min each on 16 vCPUs (AMD EPYC).", "Of these, the runs added for the analysis of the shells (methods run: r²SCAN+rVV10) used 37 vCPU-minutes.", "Of these, the runs added for the analysis of the band edges (methods run: r²SCAN+rVV10) used 38 vCPU-minutes.", "A calculation may also rest on runs that weren't added for it."]}}